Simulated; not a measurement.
{"formula": "Nb4CoPt3", "space_group": "Pmm2", "property": "magnetic moments under pressure", "method": {"name": "r²SCAN, from cells of slightly less and more volume with the shape and atoms relaxed, at 0 K", "program": "dft", "known_error": "In our tests of r²SCAN on three strongly magnetic metals, the net moment's fall with pressure was within 12% of the measured one in two of them, but three times too small in YFe₂, and in 29 crystals whose d ln m/d ln V was 1 or more, another meta-GGA found no magnetic order in half, and typically differed by a factor of two in the rest."}, "notes": ["The values leave out spin–orbit coupling.", "The remaining notes are on the crystal's structure and ground state.", "r²SCAN puts the magnetic metals Cr, Fe and Co too low in energy beside many of their compounds, so one that has been made can seem unstable, most of all where that element is among its competing phases.", "r²SCAN can give a metal moments that are too large, or that the real one lacks, and can choose the wrong order."], "caution": "Some of these results are doubtful; see the notes after them.", "values": {"log_moment_slope_with_log_volume": null, "hydrostatic_bulk_modulus_GPa": null}, "structure": {"cell": {"a": 2.781, "b": 4.608, "c": 9.909}, "sites": [["Nb", "1a", 0, 0, 0], ["Nb", "1a", 0, 0, 0.4819], ["Nb", "1b", 0, 0.5, 0.1803], ["Nb", "1b", 0, 0.5, 0.6703], ["Co", "1c", 0.5, 0, 0.2347], ["Pt", "1c", 0.5, 0, 0.7438], ["Pt", "1d", 0.5, 0.5, 0.4155], ["Pt", "1d", 0.5, 0.5, 0.9193]], "relaxed_in": "r²SCAN", "starting_structure": "a calculated one from the Materials Project"}, "ground_state": {"method": "r²SCAN", "program": "dft", "energy_above_hull_meV_per_atom": 63, "magnetic_order": "antiferromagnetic"}, "notes_on_the_results": {"notes": ["Under pressure the cell's shape doesn't follow smoothly, so the numbers that follow may be far off, and don't count as results. With 2% less and more volume (steps of 0.02 in ln V), and the shape and atoms relaxed, in the same magnetic order, the pressure changes by +4.73 and −3.95 GPa, which is a bulk modulus of 217 GPa. Each 1% of volume changes a by 0.30%, b by 0.38% and c by 0.32%. The integral of the spin density's size, which is 0.25 μB per atom, changes by −2.99% when squeezed and by +41.50% when stretched. Those make no single slope, as where the spin state changes. The squeezed side alone gives a d ln m/d ln V of 1.50 and the stretched side 20.75, and neither counts as a result.", "Its elastic constants didn't settle whether the structure is mechanically stable, and these results are for it with its symmetry kept."]}, "run_times": {"this_property": ["r²SCAN relaxation in a fixed cell, 8 runs (32 atoms, 192 k-points, spin-polarised): from 3.3 min (3 steps) to 13 min (4 steps) on 16 vCPUs, summing to 62 min."]}}